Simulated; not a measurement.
{"formula": "Ba7SrTi8O24", "space_group": "I4mm", "property": "orbital make-up of the electronic states", "method": {"name": "r²SCAN, with Löwdin's projections of the states", "program": "our DFT code", "known_error": "In our tests on 61 crystals, our DFT code and VASP agreed within 0.05 eV on a centre and 1 point on a share nine times in ten, but another choice of orbitals often changes a share by 10 to 60% of itself, and typically moves a centre by 0.1 eV, or by 0.3 for an early metal's d and 0.7 for a metal's p."}, "notes": ["Our DFT code projects the states on free atoms' orbitals, made orthogonal by Löwdin's method, and our own script averages over energy, so counts and shares are approximate.", "A shell's centre is the mean energy of the middle 80% of its filled states, over all its element's atoms, and its marks are the means around their 10% and 90% points. Its count includes its share of the bonds, so a formally empty shell has one too.", "What a shell has below the lowest energy that is counted, as in the 2s bands of N, O and F, is left out, so its count can be short.", "Energies are from the valence-band top, and states are counted down to −12 eV, or −17 for Ba 5p. A shell may have gaps between its marks, so its centre is a mean and needn't be a level. Weight in a distant band can pull a mark far out, and the centre too.", "The shares of the highest filled and the lowest empty state are means over any states that are degenerate with them. Those within 0.3 eV can differ, since a flatter band nearby can outweigh that state.", "The rest of the states lies in shells that aren't named, such as most elements' outer s, or in no orbital, as between the atoms. Most metals' empty p shells aren't projected on, so their neighbours' counts and shares take in part of that weight.", "The empty d shells of Ba and Sr are projected on for the shares, and not for the counts.", "The d shells of Ba and Sr are wide enough to take in part of the neighbours' states, so their weight in the filled states can be too high.", "These states are calculated without spin–orbit coupling, which would split Ba 5p.", "The remaining notes are on the crystal's structure and ground state.", "The gap in r²SCAN is typically 20 to 30% too narrow, by our tests."], "values": {"filled_shells": {"Ba 5p": {"electrons_per_atom": 5.9, "centre_eV": -10.23, "lower_mark_eV": -10.6, "upper_mark_eV": -8.3}, "Ti 3d": {"electrons_per_atom": 2.0, "centre_eV": -3.1, "lower_mark_eV": -4.1, "upper_mark_eV": -1.7}, "O 2p": {"electrons_per_atom": 5.1, "centre_eV": -2.19, "lower_mark_eV": -3.9, "upper_mark_eV": -0.7}}, "shares_within_0.3_eV_of_the_valence_band_top_percent": {"O 2p": 97, "Ba 5d": 1, "the rest": 1}, "shares_within_0.3_eV_of_the_conduction_band_bottom_percent": {"Ti 3d": 94, "O 2p": 3, "Ba 5d": 2}, "shares_of_the_highest_filled_state_percent": {"O 2p": 99, "the rest": 1}, "shares_of_the_lowest_empty_state_percent": {"Ti 3d": 96, "Ba 5d": 4}}, "structure": {"cell": {"a": 7.928, "c": 16.353}, "sites": [["Ba", "2a", 0, 0, 0], ["Ba", "2a", 0, 0, 0.2486], ["Ba", "2a", 0, 0, 0.4981], ["Ba", "4b", 0, 0.5, 0.2488], ["Ba", "4b", 0, 0.5, 0.499], ["Sr", "2a", 0, 0, 0.7528], ["Ti", "8c", 0.2482, 0.2482, 0.6292], ["Ti", "8c", 0.2489, 0.2489, 0.8774], ["O", "8c", 0.2455, 0.2455, 0.7406], ["O", "8c", 0.2494, 0.2494, 0.9894], ["O", "8d", 0.2466, 0, 0.8671], ["O", "8d", 0.2481, 0, 0.6189], ["O", "8d", 0.251, 0, 0.1201], ["O", "8d", 0.2511, 0, 0.3679]], "relaxed_in": "r²SCAN", "starting_structure": "an ordered model of a disordered alloy, made by putting other elements into a structure from the Materials Project or the Crystallography Open Database and relaxing it with the learned potential PET-OMat"}, "ground_state": {"method": "r²SCAN", "program": "our DFT code", "energy_above_hull_meV_per_atom": 4, "magnetic_order": "none"}, "notes_on_the_results": {"notes": ["The highest energy at which Ba 5p holds most of the states is −9.86 eV, and the next band begins 5.25 eV above that."]}, "run_times": {"this_property": ["Our DFT code, r²SCAN single point with density of states, 2 runs (40 atoms, 4×4×4 k-mesh, 8×8×8 k-mesh for the density of states): 1.8 to 2.0 min each on 16 vCPUs (AMD EPYC).", "Of these, the runs added for the analysis of the shells (methods run: r²SCAN) used 33 vCPU-minutes.", "Of these, the runs added for the analysis of the band edges (methods run: r²SCAN) used 29 vCPU-minutes.", "A calculation may also rest on runs that weren't added for it."]}}